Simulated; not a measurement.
{"formula": "Zr3TiZn8", "space_group": "R3m", "property": "surface energy and work function", "of": {"face": "(1 0 -1 1)", "terminations": ["Zr, with 3 Zn at 0.27 Å, Zr at 0.56 Å, Zn at 1.37 Å and Ti at 2.20 Å beneath it as cut", "Zn, with Zr at 0.83 Å, 3 Zn at 1.10 Å and Ti at 1.37 Å beneath it as cut"]}, "method": {"name": "r²SCAN on a slab", "program": "dft", "known_error": "In our r²SCAN tests on four faces of Fe and Ni, work functions were 0.25 to 1.0 eV too low, and Fe's mean surface energy matched measurement; other magnets' are untested."}, "notes": ["The slab was started in the crystal's magnetic order, and no other was tried at the face.", "The surface stress is rough: in our test on one face of a metal, it went from 0.8 to 1.9 N/m with the mesh and the thickness.", "The moments are sizes, for each element's outermost atoms, however deep those lie. Each is within a sphere whose radius is about 0.4 of its atom's shortest bond, so a change in that bond at the face changes the value by that alone.", "The cut breaks 27.2 Zr–Zn (3.01 to 3.08 Å), 15.9 Zn–Zn (2.57 to 2.58 Å), 6.8 Ti–Zn (3.01 to 3.02 Å), 4.5 Zr–Zr (3.17 Å) and 2.3 Zr–Ti (3.14 Å) bonds per nm², for the two new faces together.", "The slab's two sides differ, so its energy and stress are their means, and any pair of numbers is in the order of the terminations.", "The slab is bare and stoichiometric. A learned potential (PET-OMat) chose its cut and starting positions, from which r²SCAN relaxed it, with its middle held. A reconstruction may have been missed, and no other thickness was tried.", "The remaining notes are on the crystal's structure and ground state.", "r²SCAN can give a metal moments that are too large, or that the real one lacks, and can choose the wrong order."], "structure": {"cell": {"a": 5.154, "c": 25.272}, "sites": [["Zr", "3a", 0, 0, 0], ["Zr", "3a", 0, 0, 0.1264], ["Zr", "3a", 0, 0, 0.5036], ["Ti", "3a", 0, 0, 0.6267], ["Zn", "3a", 0, 0, 0.3142], ["Zn", "3a", 0, 0, 0.814], ["Zn", "9b", 0.167, 0.833, 0.3968], ["Zn", "9b", 0.1665, 0.8335, 0.8981]], "relaxed_in": "r²SCAN", "starting_structure": "a calculated one from the Materials Project", "slab": {"atoms": 36, "thickness_A": 13.2, "surface_cell": {"a": 5.15, "b": 8.93, "gamma": 106.8}}}, "values": {"mean_surface_energy_J_per_m2": 1.7, "work_function_eV": [3.9, 3.99], "mean_tensile_surface_stress_averaged_over_directions_N_per_m": 1.5, "outer_atoms_move_out_from_slab_middle_A": [{"Zr": -0.12}, {"Zn": -0.27}], "moment_within_spheres_of_topmost_atoms_μB": [{"Zr": 0.62, "Ti": 1.36}, {"Zr": 0.46, "Ti": 1.35}], "their_moment_within_spheres_in_the_crystal_μB": [{"Zr": 0.67, "Ti": 1.37}, {"Zr": 0.63, "Ti": 1.37}]}, "ground_state": {"method": "r²SCAN", "program": "dft", "energy_above_hull_meV_per_atom": 2, "magnetic_order": "ferromagnetic"}, "notes_on_the_results": {"notes": ["Another cut of this face gives 1.69 J/m², as the mean of its two sides."]}, "run_times": {"this_property": ["The learned potential PET-OMat, first guess at the structure, which DFT may not use (12 atoms): 10 s on 4 vCPUs (AMD EPYC).", "The learned potential PET-OMat, screening and relaxations of candidate slabs, 3 runs (at most 96 atoms): from 83 s (1 face) to 5.7 min (12 faces) on 16 vCPUs (AMD EPYC), summing to 9.3 min.", "r²SCAN relaxation in a fixed cell, 6 runs (spin-polarised, cell with vacuum): from 22 s (24 atoms, 49 k-points, 5 steps) to 2.9 min (36 atoms, 35 k-points, 5 steps) on 16 vCPUs, summing to 8.2 min.", "r²SCAN single point, 9 runs (spin-polarised): from 30 s (24 atoms, 121 k-points, cell with vacuum) to 8.5 min (36 atoms, 121 k-points, cell with vacuum) on 16 vCPUs, summing to 22 min.", "Together these used 11 vCPU-hours.", "These runs were for 6 cuts of its faces together."]}}